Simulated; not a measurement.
{"formula": "CsRbCuAs", "space_group": "Ama2", "property": "electric field gradients and quadrupole couplings", "method": {"name": "r²SCAN+rVV10", "program": "dft", "known_error": "In our tests on 74 crystals, 83 quadrupole couplings of various elements lay typically 10% from the measured ones, and within 25% four times in five, though small ones can be far off."}, "notes": ["The gradients are for atoms at rest. Vzz is the tensor's principal value of largest size. A coupling is the size of eQVzz/h, for the isotope's tabulated quadrupole moment Q (Stone, IAEA, INDC(NDS)-0833, 2021).", "The remaining notes are on the crystal's structure and ground state.", "The gap in r²SCAN+rVV10 is typically 20 to 30% too narrow, by our tests."], "caution": "The crystal's structure or ground state is in some doubt; see the notes after the results.", "values": {"sites": {"Cs": {"Vzz_1e21_V_per_m2": -6.07, "asymmetry": 0.06, "isotope": "133Cs", "quadrupole_coupling_size_MHz": 0.503, "highest_NQR_line_MHz": 0.108}, "Rb": {"Vzz_1e21_V_per_m2": -3.17, "asymmetry": 0.2, "isotope": "87Rb", "quadrupole_coupling_size_MHz": 10.2, "highest_NQR_line_MHz": 5.15}, "Cu": {"Vzz_1e21_V_per_m2": -9.36, "asymmetry": 0.1, "Vzz_axis": "towards a neighbouring As", "isotope": "63Cu", "quadrupole_coupling_size_MHz": 49.8, "highest_NQR_line_MHz": 24.9}, "As": {"Vzz_1e21_V_per_m2": 1.82, "asymmetry": 0.62, "isotope": "75As", "quadrupole_coupling_size_MHz": 13.7, "highest_NQR_line_MHz": 7.27}}}, "structure": {"cell": {"a": 6.253, "b": 7.598, "c": 10.819}, "sites": [["Cs", "4b", 0.25, 0.1535, 0], ["Rb", "4b", 0.25, 0.1544, 0.3341], ["Cu", "4a", 0, 0, 0.672], ["As", "4b", 0.25, 0.2249, 0.6649]], "relaxed_in": "r²SCAN+rVV10", "starting_structure": "a calculated one from the Open Quantum Materials Database"}, "ground_state": {"method": "r²SCAN+rVV10", "program": "dft", "energy_above_hull_meV_per_atom": 12, "magnetic_order": "none"}, "notes_on_the_results": {"notes": ["Among the atoms of Cu, Vzz lies along 2 different directions.", "By Löwdin's projections, Cu's d orbitals hold 9.78 electrons, and dxy + dx²−y² − (dxz + dyz)/2 − dz² is +0.13, with z along the axis of Vzz. These counts move charge from anions to cations, so they compare only between sites with like neighbours, and to about 0.03 electron. A positive imbalance makes Vzz more positive, but uneven p orbitals, which aren't counted, often outweigh it.", "The remaining notes are on the crystal's structure and ground state.", "The crystal lies 12 meV per atom above another structure of this formula, one from OQMD in space group P2_1/m."]}, "run_times": {"this_property": ["r²SCAN+rVV10 single point with electric field gradients (8 atoms, 150 k-points): 38 s on 4 vCPUs (Intel Xeon).", "r²SCAN+rVV10 single point (8 atoms, 150 k-points): 36 s on 4 vCPUs (Intel Xeon).", "Together these used 4.9 vCPU-minutes."]}}